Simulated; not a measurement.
{"formula": "Y8CuAg2", "space_group": "Cm", "property": "relaxed structure and formation energy", "method": {"name": "r²SCAN", "program": "dft", "known_error": "On alloys and other crystals with few anions or none in our tests, it missed measured formation enthalpies by 0.05 eV per atom and volumes by 1.5% on average. Its competing phases and elements may have used any of our builds. Put on one zero, their energies agreed within 0.13 meV per atom in nine of ten, but about one magnetic run in fifty ended in another state."}, "notes": ["DFT took every step of the relaxation. No distortion of lower symmetry was looked for, except any that an order of spins or orbitals brings, so the crystal may be unstable against one.", "The hull is built from a list of measured and predicted phases of these elements, in the same method. Most of those were relaxed by a learned potential and then loosely by DFT, which in a few left the potential's cell as it was.", "In our tests the cohesive energies of 22 transition metals missed by 0.4 eV per atom on average, and a compound carries its elements' errors in proportion.", "The states at the Fermi level are averaged over about 0.1 eV.", "A label such as Y1 counts that element's sites, in the structure's order.", "The formation energy is relative to hcp Y (ferromagnetic in r²SCAN, unlike the real metal; the moments lower that metal by about 40 meV per Y atom), fcc Cu and fcc Ag.", "Our list of phases has no other structure of this formula, so none was compared."], "caution": "Some of these results are doubtful; see the notes after them.", "structure": {"cell": {"a": 7.26, "b": 16.745, "c": 5.992, "beta": 121.11}, "sites": [["Y", "2a", 0, 0, 0], ["Y", "2a", 0.4605, 0, 0.6897], ["Y", "4b", -0.0076, 0.1144, 0.4793], ["Y", "4b", 0.219, 0.3034, 0.8112], ["Y", "4b", 0.4346, 0.1191, 0.1467], ["Cu", "2a", 0.7, 0, 0.4676], ["Ag", "4b", 0.2147, 0.2296, 0.3155]], "relaxed_in": "r²SCAN", "before_relaxation": {"source": "a calculated one from the Alexandria database", "space_group": "Cm", "cell": {"a": 7.293, "b": 16.729, "c": 5.974, "beta": 120.77}, "sites": [["Y", "2a", 0, 0, 0], ["Y", "2a", 0.4594, 0, 0.664], ["Y", "4b", 0.0075, 0.115, 0.483], ["Y", "4b", 0.2241, 0.3043, 0.8028], ["Y", "4b", 0.4444, 0.117, 0.1355], ["Cu", "2a", 0.7192, 0, 0.4643], ["Ag", "4b", 0.2223, 0.2298, 0.3023]]}}, "values": {"formation_energy_eV_per_atom": -0.057, "energy_above_hull_meV_per_atom": 108, "cohesive_energy_eV_per_atom": 3.93, "band_gap_eV": 0.0, "states_at_fermi_level_per_eV_per_atom": 0.8, "unenhanced_sommerfeld_coefficient_mJ_per_K2_per_mol_of_atoms": 1.88, "density_g_per_cm3": 5.27, "volume_Å3_per_atom": 28.35, "magnetic_order": "ferromagnetic", "kind_of_order_is_decided_in_this_method": false, "net_moment_μB_per_formula_unit": 0.83, "dimensions_of_bonding": 3, "is_polar": true, "nearest_neighbours_Å": {"Y–Cu": 2.68, "Y–Ag": 2.94}, "neighbours": {"Y1 and Y2": "1 Cu at 2.68 to 2.78 Å and 10 Y at 3.36 to 3.74 Å", "Y3": "1 Cu at 2.83 Å, 2 Ag at 2.99 and 3.13 Å and 9 Y at 3.47 to 3.83 Å", "Y4": "4 Ag at 3.20 to 3.36 Å, 10 Y at 3.57 to 4.05 Å and 1 Cu at 3.85 Å", "Y5": "1 Cu at 2.75 Å, 2 Ag at 2.94 and 3.07 Å and 8 Y at 3.44 to 3.78 Å", "Cu": "6 Y at 2.68 to 2.83 Å [trigonal prism]", "Ag": "8 Y at 2.94 to 3.36 Å"}, "shortest_distances_of_other_pairs_Å": {"Ag–Ag": 3.69}, "lowest_mixture_of_other_formulas": [{"formula": "Y2Ag", "space_group": "Pnma", "share_of_atoms": 0.545, "formation_energy_eV_per_atom": -0.221, "structure_is_by_analogy": true}, {"formula": "Y", "share_of_atoms": 0.273}, {"formula": "YCu", "space_group": "Pnma", "share_of_atoms": 0.182, "formation_energy_eV_per_atom": -0.242, "structure_is_from": "the Materials Project"}], "energy_above_that_mixture_meV_per_atom": 108}, "notes_on_the_results": {"notes": ["Started from a learned potential's guess instead, DFT relaxes the crystal into another form, which isn't clearly lower.", "The magnetic order is undecided, since the lowest states are too close to rank with confidence. DFT often gives a metal weak moments that the real one lacks, so this one's may not be real."]}, "run_times": {"relaxation_and_ground_state": ["The learned potential PET-MAD, first guess at the structure, which DFT may not use (11 atoms): 12 s on 4 vCPUs (AMD EPYC).", "r²SCAN single point, 5 runs (11 atoms): from 28 s (96 k-points, light settings) to 4.2 min (40 k-points, spin-polarised) on 4 vCPUs (Intel Xeon), summing to 8.4 min.", "r²SCAN single point, 32 runs: from 13 s (11 atoms, 108 k-points, spin-polarised, light settings) to 2.2 min (11 atoms, 120 k-points, spin-polarised, light settings) on 16 vCPUs, summing to 27 min.", "r²SCAN relaxation, 10 runs (11 atoms): from 24 s (120 k-points, 9 steps) to 11 min (120 k-points, spin-polarised, 11 steps) on 16 vCPUs, summing to 49 min.", "r²SCAN single point with band energies (11 atoms, 325 k-points, bands at 215 k-points, spin-polarised): 3.3 min on 16 vCPUs (Intel Xeon).", "Together these used 22 vCPU-hours."]}}